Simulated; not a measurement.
{"title": "SiH₂(g) → SiH₂*, at two neighbouring rebonded atoms at a step's foot (bare Si and bare Si) on otherwise H-covered Si(001)-2×1 with rebonded SB steps", "sort": "addition to dangling bonds", "process": "epitaxy on Si from the vapour, or its doping, pretreatment or contamination", "equation": "SiH₂(g) → SiH₂*", "surface": "H-covered Si(001)-2×1 with rebonded SB steps: a strip of the top layer, three dimers long, that repeats every eight surface spacings. The steps cross its dimer rows, and the lower terrace's first atoms are bonded to their edges. Each dangling bond bears H, except at the reacting site. The site is two neighbouring rebonded atoms at a step's foot (Si and Si), which are bare. What it costs to uncover a site isn't counted. In the equation, * marks a group on the surface.", "molecules": ["silylene"], "series": [{"series": "addition to dangling bonds, as the face changes (reaction: SiH₂(g) → SiH₂*; crystal: Si; cover of the other sites: H)", "what_changes": "the face", "here": "(001)-2×1 with rebonded SB steps, at two neighbouring rebonded atoms at a step's foot (bare Si and bare Si)"}, {"series": "addition to dangling bonds, as the cover of the other sites changes (reaction: SiH₂(g) → SiH₂*; crystal: Si; face: (001)-2×1 with rebonded SB steps; at two neighbouring rebonded atoms at a step's foot (bare Si and bare Si))", "what_changes": "the cover of the other sites", "here": "H"}, {"series": "addition to dangling bonds, as the reaction changes (crystal: Si; face: (001)-2×1 with rebonded SB steps; cover of the other sites: H; at two neighbouring rebonded atoms at a step's foot (bare Si and bare Si))", "what_changes": "the reaction", "here": "SiH₂(g) → SiH₂*"}, {"series": "addition to dangling bonds, as the site changes (reaction: SiH₂(g) → SiH₂*; crystal: Si; face: (001)-2×1 with rebonded SB steps; cover of the other sites: H)", "what_changes": "the site", "here": "at two neighbouring rebonded atoms at a step's foot (bare Si and bare Si)"}], "method": {"slab": "The slab has 7 atomic layers, and was built at the bulk's r²SCAN+rVV10 lattice constants. Its lowest two layers are held, as is the underside's ending of H. The top's reconstruction and cover were chosen, and weren't tested against others. For this record DFT relaxed all but the 128 held atoms of the slab's 294 (Si₂₀₄H₉₀), in a periodic cell of 15.37 by 30.75 Å at 90° (4.73 nm²) that is 25 Å high.", "dft": "Plane-wave PAW DFT in our DFT code, with a cutoff of 510 eV (around which the plane waves fade out), the single k-point (0.25, 0.25), Gaussian smearing of 0.02 eV and a dipole correction. Each gas is one molecule in a box, at the same cutoff. Structures were converged on r²SCAN+rVV10's own forces, to 0.03 eV/Å unless a doubt says otherwise, by our optimiser, in which a learned potential only chooses the next point. Each energy is then a single point with a search for lower electronic states, magnetic ones included. The values in HSE06-D3(BJ), rev-vdW-DF2, RPBE and ωB97M-V are such single points on r²SCAN+rVV10's structures, and not those methods' own minima or saddles. RPBE has no dispersion term, so can put a state that dispersion binds, as it does a large adsorbed molecule, far too high.", "search": "Paths were searched with the potential PET-MAD (PET-MAD-S 1.6, learned from r²SCAN without spin), with D3(BJ) added. From 1 choice of reacting atoms it relaxed 80 poses with the bonds half made, tried to climb from 1 of them to saddles, and drove the bonds from 10 other starts, and found 10 paths, repeats included. One of the lowest paths was then tried in DFT. A lower path, or another reaction altogether, may exist. Any barrier between the gas and the path's start wasn't searched for in DFT.", "zero_point_terms": "They are harmonic, from the vibrations of 10 atoms at and around the reacting bonds, with all the others held. Each is for r²SCAN+rVV10's own states, and needn't suit a method whose value is between others."}, "known_errors": ["This sort of step missed our check against measurements. Against the measured activation energy of acetylene's sticking on Si(001), with zero-point terms added and the lowest of our mechanisms, r²SCAN+rVV10 was 0.50 eV too low (311% of its size). On the same structures the error was 0.48 eV (302%) in HSE06-D3(BJ), 0.41 eV (255%) in rev-vdW-DF2, 0.01 eV (6%) in RPBE. An apparent activation energy of sticking is only a rough measure of the saddle's energy from the gas.", "In 94 random steps of this kind, a second search with two to four times the tries found a path more than 0.1 eV lower, or one with no barrier, in 6, where barriers averaged 1.0 eV. Six slower ones hadn't ended, and neither search can find a mechanism that wasn't among its routes.", "On our structures, mostly of non-metals, VASP's single points repeated 133 of r²SCAN+rVV10's barriers to 0.008 eV on average (1% of their mean size), and 159 reaction energies to 0.012 eV (1%). A finer k-mesh moved such values by under 0.01 eV on average (under 1%), and by 0.17 eV at most.", "Energies are electronic ones, extrapolated to no smearing, with no zero-point, thermal or entropy terms and no spin–orbit coupling. They hold for this slab and coverage, and the slab's size wasn't varied for this case."], "doubts": ["Some of these results are doubtful; see the notes after them."], "reacting_bonds": {"site_and_mechanism": "the Si atom bridges the two sites", "bonds_to_form": ["Si295–Si23", "Si295–Si24"]}, "outcome": "No barrier was found along this path. DFT followed it downhill to the reacted state. It starts 0.26 eV below the reactants apart, with the gas's nearest atom 4.2 Å from one of the surface's.", "values": [{"quantity": "barrier from the path's start to its end", "definition": "No saddle was found, in r²SCAN+rVV10. The other methods didn't test that.", "eV": {"r²SCAN+rVV10": 0.0}}, {"quantity": "reaction energy", "definition": "The energy of the path's end less that of the reactants apart. It's negative where the step releases energy. The product is the minimum in which this path ends, and may not be the lowest.", "eV": {"r²SCAN+rVV10": -4.07, "HSE06-D3(BJ)": -4.12, "rev-vdW-DF2": -3.91, "RPBE": -3.57, "ωB97M-V": -4.0}, "agreement": "The slab's 4 methods with dispersion agree on the sign, and span 0.21 eV, or 5% of r²SCAN+rVV10's value. RPBE, without dispersion, has the same sign as r²SCAN+rVV10.", "zero_point_term_to_add_eV": {"r²SCAN+rVV10": 0.16}}], "states": {"about": "All of these are r²SCAN+rVV10's, unless a key names another method. An atom's number is its place in the cell, and a bonded neighbour is any atom within about 1.3 times the sum of the covalent radii, which at a saddle can be a mere contact. Energies count from the surface before the step, with any arriving gas far away. Stiff vibrations are the harmonic ones above 1300 cm⁻¹, of the atoms around the reacting bonds alone. Bader's charges are left out where their basins were doubtful, and on a slab with covalent bonds between like atoms, where their signs can mislead. Löwdin's are on another scale, and are too positive by the electrons that their orbitals miss, as their mean shows. Atoms' moments are Hirshfeld's. A slab's gap and edges are those of the whole thin slab at its k-points, surface states and underside included, so they aren't the material's own. Those points omit Γ, so they can overstate even the slab's gap, and serve only to compare states. Where a molecule has no bound empty level, its LUMO is a state of its box. The dipole is the whole cell's, and is positive where its positive end is on top.", "in_order": [{"state": "the surface before the step", "is": "a minimum", "bonded_neighbours_Å": {"Si23": "Si55 2.37, Si54 2.38, Si27 2.50", "Si24": "Si55 2.37, Si56 2.38, Si28 2.50"}, "loewdin_charges_e": {"Si23": 0.04, "Si24": 0.04, "mean of all atoms": 0.04}, "moments_muB": {"cell": 0.0, "Si24": -0.59, "Si23": 0.59}, "gap_eV": {"r²SCAN+rVV10": 1.2, "HSE06-D3(BJ)": 1.56}, "band_edges_from_the_vacuum_eV": {"r²SCAN+rVV10": {"highest_filled": -5.09, "lowest_empty": -3.89}, "HSE06-D3(BJ)": {"highest_filled": -5.27, "lowest_empty": -3.71}}, "dipole_e_Å": 0.45}, {"state": "the arriving gas", "is": "a molecule of SiH₂", "stiff_vibrations_per_cm": [2040, 2044], "bonded_neighbours_Å": {"Si295": "H297 1.52, H296 1.52"}, "loewdin_charges_e": {"Si295": 0.29, "mean of all atoms": 0.05}, "homo_lumo_gap_eV": {"r²SCAN+rVV10": 2.58, "HSE06-D3(BJ)": 3.01}}, {"state": "the path's start", "is": "no minimum, but the point from which DFT's free relaxation began, as the potential's search placed it", "energy_eV": -0.26, "lengths_Å": {"Si295–Si23": 4.58, "Si295–Si24": 4.2}}, {"state": "the path's end", "is": "a minimum", "energy_eV": -4.07, "lengths_Å": {"Si295–Si23": 2.41, "Si295–Si24": 2.41}, "stiff_vibrations_per_cm": [2152, 2169], "bonded_neighbours_Å": {"Si23": "Si55 2.38, Si295 2.41, Si54 2.46, Si27 2.50", "Si24": "Si55 2.38, Si295 2.41, Si56 2.46, Si28 2.50", "Si295": "H297 1.49, H296 1.49, Si24 2.41, Si23 2.41"}, "loewdin_charges_e": {"Si23": 0.01, "Si24": 0.01, "Si295": 0.33, "mean of all atoms": 0.04}, "gap_eV": {"r²SCAN+rVV10": 1.42, "HSE06-D3(BJ)": 1.85}, "dipole_e_Å": 0.49}]}, "structures": {"about": "Positions in Å of the reacting groups and the atoms that hold them, with the vacuum along +z. The slab is periodic in its plane, so two bonded atoms may be printed a cell apart. The minima and saddles are r²SCAN+rVV10's.", "the path's start": "Si23 7.70 10.65 13.72; Si24 11.50 10.67 13.75; Si27 7.74 13.15 13.57; Si28 11.47 13.16 13.58; Si54 5.76 9.87 12.56; Si55 9.60 9.83 12.57; Si56 13.44 9.87 12.58; Si295 10.01 10.84 17.67; H296 9.18 9.63 18.04; H297 10.83 10.84 18.94", "the path's end": "Si23 7.90 10.64 13.75; Si24 11.31 10.64 13.75; Si27 7.78 13.13 13.55; Si28 11.44 13.13 13.55; Si54 5.83 9.86 12.67; Si55 9.61 9.89 12.26; Si56 13.39 9.86 12.67; Si295 9.61 9.95 15.30; H296 9.61 8.45 15.33; H297 9.61 10.44 16.71"}, "notes_on_the_results": {"doubts": ["The single point of the arriving gas has a force of 0.24 eV/Å, where the run that made its structure had 0.01."]}, "run_times": ["relaxations with the learned potential PET-MAD and D3(BJ) (294 atoms): 71 s on 8 vCPUs (AMD EPYC).", "r²SCAN+rVV10 relaxation in our DFT code, with the learned potential PET-MAD choosing the steps, 5 runs (294 atoms): 147 to 1,146 s each on 16 vCPUs (AMD EPYC, Intel Xeon).", "a run of our DFT code that needed more memory, 8 runs (294 to 297 atoms): 157 to 494 s each on 16 vCPUs (AMD EPYC, Intel Xeon).", "r²SCAN+rVV10 single point in our DFT code, with a search for lower electronic states, 6 runs (294 to 297 atoms): 301 to 699 s each on 32 vCPUs (AMD EPYC).", "search for the step's paths with the learned potential PET-MAD and D3(BJ) (297 atoms): 1,620 s on 16 vCPUs (AMD EPYC).", "r²SCAN+rVV10 relaxation of a molecule in our DFT code, with the learned potential PET-MAD choosing the steps (3 atoms): 16 s on 8 vCPUs (AMD EPYC).", "r²SCAN+rVV10 single point of a molecule in our DFT code, with a search for lower electronic states (3 atoms): 55 s on 8 vCPUs (AMD EPYC).", "r²SCAN+rVV10 search for saddles and their ends in our DFT code, with the learned potential PET-MAD choosing the steps (297 atoms): 1,634 s on 16 vCPUs (AMD EPYC).", "r²SCAN+rVV10 single point in our DFT code, with a search for lower electronic states (297 atoms): 450 s on 16 vCPUs (AMD EPYC).", "rev-vdW-DF2 single point of a molecule in our DFT code, with a search for lower electronic states (3 atoms): 14 s on 8 vCPUs (AMD EPYC).", "RPBE single point of a molecule in our DFT code, with a search for lower electronic states (3 atoms): 8 s on 8 vCPUs (AMD EPYC).", "HSE06-D3(BJ) single point of a molecule in our DFT code, with a search for lower electronic states (3 atoms): 20 s on 8 vCPUs (AMD EPYC).", "ωB97M-V single point of a molecule in our DFT code, with a search for lower electronic states (3 atoms): 45 s on 8 vCPUs (AMD EPYC).", "rev-vdW-DF2 single point in our DFT code, with a search for lower electronic states, 2 runs (294 to 297 atoms): 130 to 193 s each on 32 vCPUs (AMD EPYC).", "RPBE single point in our DFT code, with a search for lower electronic states, 2 runs (294 to 297 atoms): 140 to 296 s each on 16 vCPUs (AMD EPYC).", "HSE06-D3(BJ) single point in our DFT code, with a search for lower electronic states, 2 runs (294 to 297 atoms): 42 to 47 s each on one H200.", "ωB97M-V single point in our DFT code, with a search for lower electronic states, 2 runs (294 to 297 atoms): 219 to 289 s each on one H200.", "r²SCAN+rVV10 force constants by finite differences in our DFT code, 2 runs (294 to 297 atoms): 1,836 to 4,461 s each on 16 vCPUs (AMD EPYC).", "r²SCAN+rVV10 force constants by finite differences in our DFT code (3 atoms): 43 s on 8 vCPUs (AMD EPYC)."]}